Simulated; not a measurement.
{"formula": "ScMgZr2O", "space_group": "P4/mmm", "property": "plasma frequency and Fermi velocity", "method": {"name": "r²SCAN", "program": "The DFT code and BoltzTraP2 26.3.1", "known_error": "In our tests on 28 metals, its plasma frequencies missed the measured ones by 13% in the median and were mostly too high, most of all in the magnets Fe and FeSn, at 1.7 and 2.6 times the measured."}, "notes": ["BoltzTraP2 interpolated the bands from 216 irreducible k-points. The sums over the Fermi surface are at 300 K, without spin–orbit coupling. The plasma frequency is Drude's, unscreened. All electrons are taken to have one mean free path λ, which isn't calculated. Correlations that make electrons heavier are left out."], "structure": {"cell": {"a": 4.541, "c": 4.374}, "sites": [["Sc", "1a", 0, 0, 0], ["Mg", "1c", 0.5, 0.5, 0], ["Zr", "2e", 0, 0.5, 0.5], ["O", "1b", 0, 0, 0.5]], "relaxed_in": "r²SCAN", "starting_structure": "a calculated one from the Alexandria database"}, "values": {"plasma_frequency_eV": 3.48, "rms_fermi_velocity_1e5_m_per_s": 3.9, "resistivity_times_mean_free_path_1e-16_ohm_m2": 17.3, "lowest_plasma_frequency_eV": 3.18, "highest_plasma_frequency_eV": 4.01, "resistivity_times_mean_free_path_along_best_axis_1e-16_ohm_m2": 13.2, "resistivity_times_mean_free_path_along_worst_axis_1e-16_ohm_m2": 20.4}, "ground_state": {"method": "r²SCAN", "program": "dft", "energy_above_hull_meV_per_atom": 120, "magnetic_order": "none"}, "notes_on_the_results": {"notes": ["The plasma frequency is 3.18 eV in the ab plane and 4.01 along c, with a root mean square of 3.48. On their own k-mesh, these sums have 0.55 states per eV and atom at the Fermi level.", "The resistivity times λ is 20.4 × 10⁻¹⁶ Ω m² in the ab plane and 13.2 along c, with a harmonic mean of 17.3."]}, "run_times": {"this_property": ["r²SCAN single point with band energies, 3 runs (5 atoms, 490 k-points): from 9 s (bands at 96 k-points) to 14 s (bands at 320 k-points) on 4 vCPUs (AMD EPYC), summing to 33 s.", "BoltzTraP2, band interpolation and Boltzmann transport, 2 runs (5 atoms): 4 s (5 bands, 96 irreducible k-points) and 4 s (4 bands, 216 irreducible k-points) on 4 vCPUs (Intel Xeon).", "Together these used 2.7 vCPU-minutes."]}}